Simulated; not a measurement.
{"formula": "Ba(OH)Cl", "space_group": "Pnma", "property": "refractive index and optical absorption", "method": {"name": "r²SCAN by independent particles, moved to HSE06's gap, without excitons, local fields, phonons or spin–orbit coupling", "program": "dft", "known_error": "In our tests on 54 crystals with direct gaps over 1.2 eV, it missed the refractive index measured below the gap by 3% on average, while Abbe numbers were about a quarter too high, and absorption near the edge was often only half the measured."}, "notes": ["The onsets share the error of HSE06's gap. In our tests on 19 crystals other than halides to which it gave over 6 eV, HSE06 missed the measured gap, mostly an edge of absorption, by 0.65 eV on average, and was usually too narrow.", "The remaining notes are on the crystal's structure and ground state.", "The gap in r²SCAN is typically 20 to 30% too narrow, by our tests."], "structure": {"cell": {"a": 7.398, "b": 4.709, "c": 8.342}, "sites": [["Ba", "4c", 0.1886, 0.25, 0.1102], ["O", "4c", 0.3369, 0.25, 0.4281], ["H", "4c", 0.2106, 0.25, 0.4577], ["Cl", "4c", 0.493, 0.25, 0.8303]], "relaxed_in": "r²SCAN", "starting_structure": "a calculated one from the Materials Project"}, "values": {"refractive_index_at_long_wavelengths": 1.75, "electronic_permittivity": 3.07, "refractive_index_at_589_nm": 1.77, "refractive_index_at_589_nm_by_polarisation": {"along a": 1.77, "along b": 1.78, "along c": 1.77}, "birefringence_at_long_wavelengths": 0.01, "birefringence_at_589_nm": 0.011, "abbe_number": 51, "onset_of_direct_absorption_at_1_per_μm_eV": 6.97, "onset_above_band_gap_eV": 0.36, "onset_of_direct_absorption_at_10_per_μm_eV": 7.38, "direct_absorption_at_589_nm_per_μm": 0, "efficiency_of_an_ideal_solar_cell_0.5_μm_thick_by_direct_absorption_percent": 0.0}, "ground_state": {"method": "r²SCAN", "program": "dft", "energy_above_hull_meV_per_atom": 0, "magnetic_order": "none"}, "notes_on_the_results": {"notes": ["Every transition is moved up by 0.93 eV, which makes the least direct gap 6.60 eV, as in HSE06. That is also its band gap.", "The transition across r²SCAN's least direct gap, at Γ, is forbidden or nearly so: its Kane energy 2|p|²/m is under 0.01 eV. The first transition at that point whose mean Kane energy is 1 eV or more lies 0.37 eV higher.", "Direct absorption that is under 1 per μm, but can still matter in a thick piece, begins at the least direct gap of 6.60 eV.", "Some polarisation reaches 1 per μm at 6.93 eV, and at 7.24 eV all of them do, a spread of 0.31 eV. By axis, it is first reached at 7.24 eV along a, 6.98 eV along b and 6.93 eV along c.", "Up to 14 eV, the mean ε₂, smoothed, has a peak of 6.4 at 8.9 eV."]}, "run_times": {"this_property": ["HSE06 single point with band energies (16 atoms, 24 k-points, bands at 6 k-points): 16 s on 16 vCPUs (AMD EPYC).", "r²SCAN single point with independent-particle optics, 2 runs (16 atoms, 60 k-points): 14 s (1 k-point for the optics, 59 empty bands) and 8.4 min (82 empty bands) on 4 vCPUs (AMD EPYC).", "Together these used 39 vCPU-minutes."]}}